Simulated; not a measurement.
{"formula": "Gd0.375Ca0.625TiO3", "space_group": "Pnma", "property": "random alloy", "of": {"alloy": "Gd1-xCaxTiO3", "x": 0.625}, "method": {"name": "r²SCAN+U (U = 1.4 eV on Ti) on a special quasirandom cell of 80 atoms, at 0 K and without the entropy of mixing; the gap is HSE06's without spin–orbit coupling, from that cell's highest filled level to its lowest empty one", "program": "The DFT code, and icet 4.0 for the arrangement", "known_error": "In our tests on 27 semiconductors to which it gave under 1 eV, HSE06 missed the measured gap by 0.2 eV on average."}, "notes": ["The gap is that of one small arrangement, whose outermost levels may lie on a few atoms, so it can differ in a larger cell.", "HSE06 can hold up the moments of an open d shell, and open a false gap in a compound that is really a metal, or make a real gap far too wide.", "r²SCAN+U can choose the wrong magnetic order for an end member, or give one to a crystal that really has none.", "The distances are means over each shared site's 8 nearest atoms."], "values": {"band_gap_eV": 0.78, "mixing_energy_meV_per_atom": -3.6, "interaction_parameter_eV_per_shared_site": -0.077, "formation_energy_eV_per_atom": -3.494, "net_spin_moment_μB_per_atom": 0.45, "mean_sizes_of_spin_moments_in_atomic_spheres_μB": {"Gd": 6.85, "Ti": 0.27}, "density_g_per_cm3": 5.22, "volume_Å3_per_atom": 11.44, "volume_above_vegards_law_percent": 0.1, "mean_nearest_neighbour_distances_Å": {"Gd–O": 2.46, "Ca–O": 2.51}}, "structure": {"cell": {"a": 5.535, "b": 7.675, "c": 5.387}, "sites": [[{"Gd": 0.375, "Ca": 0.625}, "4c", 0.0524, 0.25, 0.4882], ["Ti", "4a", 0, 0, 0], ["O", "4c", 0.474, 0.25, 0.589], ["O", "8d", 0.2051, 0.5467, 0.7024]], "relaxed_in": "r²SCAN+U", "starting_structure": "one between the relaxed GdTiO3 and CaTiO3, both begun in the structure of GdTiO3, which is a calculated one from the Materials Project"}, "ground_state": {"method": "r²SCAN+U", "program": "dft", "energy_above_hull_meV_per_atom": 0}, "notes_on_the_results": {"notes": ["The cell's spins were started in the ferrimagnetic order that was found for GdTiO3, with its ions' orbitals filled as in the end members. No other start was tried, so a lower state may exist, and a real alloy's spins may be disordered. The mixing energy is taken from each end member's own lowest state, which for CaTiO3 has no moments.", "Of its spins, 6 of the 6 on Ti ended against the net moment, and none had turned over.", "The structure is the supercell's average, in GdTiO3's symmetry, and the atoms lie up to 0.11 Å from its sites. A learned potential took the relaxation's first steps, and DFT finished it.", "The formation energy is relative to fcc Ca, ferromagnetic hcp Gd, Ti's fitted energy and O₂'s fitted energy."]}, "run_times": {"this_property": ["r²SCAN+U single point, 27 runs (20 atoms, spin-polarised): from 12 s (24 k-points, light settings) to 42 s (180 k-points) on 4 vCPUs, summing to 11 min.", "r²SCAN+U single point, 18 runs (spin-polarised): from 9 s to 32 s (both of those: 20 atoms, 36 k-points, light settings) on 16 vCPUs, summing to 5.0 min.", "r²SCAN+U search for the lowest filling of the orbitals, 2 runs (20 atoms, 18 k-points, spin-polarised, light settings): 18 s to 3.8 min each on 4 vCPUs.", "r²SCAN+U relaxation, 2 runs (20 atoms, spin-polarised): 14 s (36 k-points, 6 steps) and 60 s (90 k-points, 8 steps) on 16 vCPUs.", "r²SCAN+U single point with band energies, 3 runs (20 atoms, 180 k-points, spin-polarised): from 13 s (bands at 10 k-points) to 26 s (bands at 73 k-points) on 16 vCPUs (AMD EPYC), summing to 56 s.", "The learned potential PET-MAD, first guess at the structure, which DFT may not use (20 atoms): 15 s on 4 vCPUs (AMD EPYC).", "r²SCAN+U single point, 3 runs (20 atoms): from 19 s (36 k-points, spin-polarised) to 24 s (200 k-points) on 4 vCPUs (AMD EPYC), summing to 63 s.", "r²SCAN+U single point (80 atoms, 48 k-points, spin-polarised): 18 min on 16 vCPUs (AMD EPYC).", "r²SCAN+U relaxation, 2 runs (20 atoms, 36 k-points, 5 steps): 16 to 20 s each on 4 vCPUs (AMD EPYC).", "r²SCAN+U relaxation (80 atoms, 3×3×3 k-mesh, spin-polarised, 7 steps): 15 min on 16 vCPUs (AMD EPYC).", "r²SCAN+U single point with band energies, 6 runs: from 12 s (20 atoms, 200 k-points, bands at 36 k-points) to 15 min (80 atoms, 48 k-points, bands at 87 k-points, spin-polarised) on 16 vCPUs (AMD EPYC), summing to 49 min.", "The learned potential PET-OMat, relaxations of the shaken end members, with the choice of their supercell (80 atoms): 54 s on 4 vCPUs (AMD EPYC).", "icet and the learned potential PET-OMat, search for a special quasirandom structure, and its relaxation to start DFT from (80 atoms): 42 s on 4 vCPUs (AMD EPYC).", "r²SCAN+U relaxation, unconverged, 2 runs (80 atoms, 3×3×3 k-mesh, spin-polarised): 12 min (7 steps) and 21 min (6 steps) on 16 vCPUs (AMD EPYC).", "HSE06 single point with band energies, 2 runs (80 atoms, 8 k-points, bands at 3 k-points, spin-polarised): 5.2 to 6.2 min each on 32 vCPUs (AMD EPYC).", "PBEsol+U single point, 2 runs (80 atoms, 4 k-points, spin-polarised): 18 to 22 s each on 16 vCPUs (AMD EPYC).", "PBEsol+U search for the lowest filling of the orbitals (80 atoms, 4 k-points, spin-polarised, light settings): 7.6 min on 16 vCPUs (AMD EPYC).", "Together these used 42 vCPU-hours.", "Its runs, timed or not, include those on its pure end members."]}}